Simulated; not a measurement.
{"formula": "CsNiI3", "space_group": "P6_3/mmc", "property": "surface energy and band edges", "of": {"face": "(1 0 -1 0)", "termination": "Cs, with I at 0.09 Å beneath it as cut"}, "method": {"name": "r²SCAN+U+rVV10 (U = 2.4 eV on Ni) on a slab, with HSE06 for the band edges that are marked so", "program": "dft", "known_error": "Magnets with a gap are untested, and on ten faces of other crystals ionisation energies were on average 0.8 eV too low in r²SCAN and 0.4 eV off in HSE06, and up to 1.7 and 1.1 too low. No slab in those tests had a U."}, "notes": ["The slab was started in the crystal's magnetic order, and no other was tried at the face.", "The moments are sizes, for each element's outermost atoms, however deep those lie. Each is within a sphere whose radius is about 0.4 of its atom's shortest bond, so a change in that bond at the face changes the value by that alone.", "The cut breaks 14.9 Cs–I (3.99 to 4.12 Å) bonds per nm², for the two new faces together.", "With a U, the d or f electrons at a face may have several states, and no other was sought.", "The slab is bare and stoichiometric. A learned potential (PET-OMat) chose its cut and starting positions, from which r²SCAN+U+rVV10 relaxed it, with its middle held. A reconstruction may have been missed.", "The remaining notes are on the crystal's structure and ground state.", "In our tests on five chlorides and bromides, the gap in r²SCAN with a U was up to 1.5 eV too narrow.", "With spin–orbit coupling a gap in r²SCAN+U+rVV10 is usually too narrow, so it needn't be nearer the real one than the gap without.", "r²SCAN+U+rVV10 can choose the wrong magnetic order, or give one to a crystal that really has none."], "caution": "The crystal's structure or ground state is in some doubt; see the notes after the results.", "values": {"surface_energy_J_per_m2": 0.18, "ionisation_energy_eV": 5.16, "electron_affinity_eV": 3.35, "ionisation_energy_hse06_eV": 5.49, "electron_affinity_hse06_eV": 2.9, "gap_at_face_eV": 1.8, "tensile_surface_stress_averaged_over_directions_N_per_m": 0.0, "outer_atoms_move_out_from_slab_middle_A": {"Cs": -0.29}, "moment_within_spheres_of_topmost_atoms_μB": {"Ni": 1.54}, "their_moment_within_spheres_in_the_crystal_μB": {"Ni": 1.54}}, "structure": {"cell": {"a": 7.987, "c": 6.699}, "sites": [["Cs", "2c", "1/3", "2/3", 0.25], ["Ni", "2a", 0, 0, 0], ["I", "6h", 0.84, 0.68, 0.25]], "relaxed_in": "r²SCAN+U+rVV10 (U = 2.4 eV on Ni)", "starting_structure": "a measured one from the Crystallography Open Database", "slab": {"atoms": 40, "thickness_A": 27.6, "surface_cell": {"a": 6.7, "b": 7.99, "gamma": 90.0}}}, "ground_state": {"method": "r²SCAN+U+rVV10", "program": "dft", "energy_above_hull_meV_per_atom": 0, "magnetic_order": "antiferromagnetic"}, "notes_on_the_results": {"notes": ["The values leave out spin–orbit coupling, which takes the crystal's gap from 1.80 to 1.69 eV, and can move both band edges.", "The remaining notes are on the crystal's structure and ground state.", "The ground state's band edges weren't searched for again with spin–orbit coupling, so its gap with that may be too wide."]}, "run_times": {"this_property": ["The learned potential PET-OMat, first guess at the structure, which DFT may not use (20 atoms): 12 s on 4 vCPUs (AMD EPYC).", "The learned potential PET-OMat, screening and relaxations of candidate slabs, 4 runs: from 48 s (at most 96 atoms, 1 face) to 4.1 min (at most 128 atoms, 3 faces) on 16 vCPUs, summing to 9.3 min.", "r²SCAN+U+rVV10 relaxation in a fixed cell, 11 runs (spin-polarised, cell with vacuum): from 38 s (20 atoms, 9 k-points, 5 steps) to 14 min (100 atoms, 4 k-points, 14 steps) on 16 vCPUs, summing to 53 min.", "r²SCAN+U+rVV10 relaxation in a fixed cell (100 atoms, 6 k-points, spin-polarised, cell with vacuum, 13 steps): 20 min on 32 vCPUs (AMD EPYC).", "r²SCAN+U+rVV10 single point, 23 runs (spin-polarised): from 9 s (20 atoms, 24 k-points) to 9.9 min (100 atoms, 6 k-points, cell with vacuum) on 16 vCPUs, summing to 55 min.", "r²SCAN+U+rVV10 single point (20 atoms, 4 k-points, spin-polarised, cell with vacuum): 69 s on 4 vCPUs (AMD EPYC).", "r²SCAN+U+rVV10 single point with band energies, 6 runs (spin-polarised, cell with vacuum): from 2.0 min (40 atoms, 9 k-points, bands at 16 k-points) to 21 min (100 atoms, 6 k-points, bands at 14 k-points) on 16 vCPUs (AMD EPYC), summing to 70 min.", "r²SCAN+U+rVV10 single point with band energies (20 atoms, 12 k-points, bands at 1 k-point, spin-polarised): 27 s on 4 vCPUs (AMD EPYC).", "HSE06 single point with band energies (20 atoms, 12 k-points, bands at 3 k-points, spin-polarised): 54 s on 32 vCPUs (AMD EPYC).", "HSE06 single point, 5 runs (spin-polarised, cell with vacuum): from 73 s (20 atoms, 4 k-points) to 10 min (60 atoms, 2 k-points) on 16 vCPUs (AMD EPYC), summing to 26 min.", "HSE06 single point (60 atoms, 4 k-points, spin-polarised, cell with vacuum): 14 min on 32 vCPUs (AMD EPYC).", "Together these used 76 vCPU-hours.", "These runs were for 6 cuts of its faces together."]}}